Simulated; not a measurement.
{"formula": "NaTi2(AsO4)3", "space_group": "R-3c", "property": "relaxed structure and formation energy", "method": {"name": "r²SCAN", "program": "dft", "known_error": "On oxides and halides in our tests, it missed measured formation enthalpies by 0.07 eV per atom and volumes by 1% on average. Its competing phases and elements may have used any of our builds. Put on one zero, their energies agreed within 0.13 meV per atom in nine of ten, but about one magnetic run in fifty ended in another state."}, "notes": ["A learned potential took the relaxation's first steps, and DFT finished it. No distortion of lower symmetry was looked for, except any that an order of spins or orbitals brings, so the crystal may be unstable against one.", "The hull is built from a list of measured and predicted phases of these elements, in the same method. Most of those were relaxed by a learned potential and then loosely by DFT, which in a few left the potential's cell as it was.", "In our tests the cohesive energies of 22 transition metals missed by 0.4 eV per atom on average, and a compound carries its elements' errors in proportion.", "A label such as O1 counts that element's sites, in the structure's order.", "Through its 6 O, Na shares faces with 2 Ti, and corners with 6 As. Through its 6 O, Ti shares a face with 1 Na, and corners with 6 As. Through its 4 O, As shares corners with 2 Na and 4 Ti.", "The formation energy is relative to bcc Na, ω-Ti (lower in r²SCAN than its usual form), black As (not its usual form) and O₂ molecules.", "Our list of phases has no other structure of this formula, so none was compared.", "In a wide-gap oxide of Ti, V, Nb, Ta, Mo or W, the gap in r²SCAN is typically 0 to 15% below the measured edge of absorption, by our tests."], "values": {"formation_energy_eV_per_atom": -2.095, "energy_above_hull_meV_per_atom": 0, "cohesive_energy_eV_per_atom": 5.05, "band_gap_eV": 3.0, "gap_is_direct": true, "least_direct_gap_eV": 3.0, "density_g_per_cm3": 3.52, "volume_Å3_per_atom": 14.05, "magnetic_order": "none", "dimensions_of_bonding": 3, "is_polar": false, "nearest_neighbours_Å": {"As–O": 1.67, "Ti–O": 1.9, "Na–O": 2.41}, "neighbours": {"Na": "6 O at 2.41 Å", "Ti": "6 O (3 at 1.90 and 3 at 1.99 Å) [TiO₆ octahedron, angles 83 to 94°]", "As": "4 O (2 at 1.67 and 2 at 1.68 Å) [AsO₄ tetrahedron, angles 105 to 113°]", "O1": "1 As at 1.68 Å and 1 Ti at 1.90 Å (As–O–Ti 155°)", "O2": "1 As at 1.67 Å, 1 Ti at 1.99 Å (As–O–Ti 140°) and 1 Na at 2.41 Å"}, "shortest_distances_of_other_pairs_Å": {"Na–Ti": 3.15}, "lowest_mixture_of_other_formulas": [{"formula": "TiAs2O7", "space_group": "P2_1/c", "share_of_atoms": 0.556, "formation_energy_eV_per_atom": -1.896, "structure_is_from": "the Materials Project"}, {"formula": "NaTiO(AsO4)", "space_group": "P2_1/c", "share_of_atoms": 0.444, "formation_energy_eV_per_atom": -2.317, "structure_is_from": "the Materials Project"}], "energy_above_that_mixture_meV_per_atom": -12}, "structure": {"cell": {"a": 8.889, "c": 22.172}, "sites": [["Na", "6b", 0, 0, 0], ["Ti", "12c", 0, 0, 0.1422], ["As", "18e", 0.2872, 0, 0.25], ["O", "36f", 0.0191, 0.1899, 0.1879], ["O", "36f", 0.0274, 0.1826, 0.9156]], "relaxed_in": "r²SCAN", "before_relaxation": {"source": "a calculated one from the Materials Project", "space_group": "R-3c", "cell": {"a": 8.998, "c": 22.701}, "sites": [["Na", "6b", 0, 0, 0], ["Ti", "12c", 0, 0, 0.1434], ["As", "18e", 0.2867, 0, 0.25], ["O", "36f", 0.0266, 0.1923, 0.1884], ["O", "36f", 0.0282, 0.1823, 0.9137]]}}, "notes_on_the_results": {"notes": ["The relaxed crystal is itself among the listed phases, one from the Materials Project, and the Materials Project or the COD lists a sample in its space group.", "No moments survive from a start with parallel spins.", "The band gap is direct, at Γ."]}, "run_times": {"relaxation_and_ground_state": ["The learned potential PET-MAD, first guess at the structure, which DFT may not use (36 atoms): 16 s on 4 vCPUs (Intel Xeon).", "r²SCAN single point (36 atoms, 25 k-points, spin-polarised): 21 s on 4 vCPUs (AMD EPYC).", "r²SCAN single point (36 atoms, 108 k-points): 9 s on 16 vCPUs (AMD EPYC).", "r²SCAN relaxation (36 atoms, 25 k-points, 4 steps): 9 s on 16 vCPUs (AMD EPYC).", "r²SCAN single point with band energies (36 atoms, 25 k-points, bands at 35 k-points): 15 s on 16 vCPUs (AMD EPYC).", "r²SCAN single point with band energies (36 atoms, 25 k-points, bands at 3 k-points): 11 s on 4 vCPUs (AMD EPYC).", "Together these used 12 vCPU-minutes."]}}